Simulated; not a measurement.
{"formula": "BaZrV2O8", "space_group": "P-3m1", "property": "elastic stiffness", "method": {"name": "r²SCAN, from the stresses under strains of about 1% with the atoms relaxed, at 0 K", "program": "dft", "known_error": "In our tests of r²SCAN on semiconductors and insulators without moments, the bulk modulus was typically 6% from the measured one (167 crystals), and the shear modulus 4%, mostly too high (57)."}, "notes": ["The constants are the independent ones, in Voigt's notation, with x along a and y in the plane of a and b.", "The first three moduli are a polycrystal's, as Hill's means of Reuss's and Voigt's bounds, and they give the sound speeds and the Debye temperature. The hydrostatic bulk modulus is a single crystal's, in the limit of zero pressure. The minimum conductivity is Cahill's estimate of what vibrations alone would carry in the same solid fully disordered, at high temperature, and isn't the crystal's.", "An elastically stable crystal can still have unstable vibrations.", "The remaining notes are on the crystal's structure and ground state.", "In our tests on thirteen oxides of pentavalent V, the gap in r²SCAN was from 13% narrower than the measured one to 30% wider, and more often wider."], "values": {"bulk_modulus_GPa": 70.1, "shear_modulus_GPa": 29.7, "young_modulus_GPa": 78.1, "poisson_ratio": 0.31, "elastically_stable": true, "elastic_constants_GPa": {"C11": 132, "C12": 67.1, "C13": 37.6, "C33": 98.2, "C44": 27.5, "C14": 11.4}, "density_g_per_cm3": 3.8, "hydrostatic_bulk_modulus_GPa": 68.3, "bulk_modulus_bounds_GPa": [68.3, 71.9], "shear_modulus_bounds_GPa": [27.3, 32.1], "universal_anisotropy_index": 0.93, "bulk_over_shear_modulus": 2.36, "young_moduli_along_x_y_z_GPa": [83.7, 83.7, 84.0], "linear_compressibilities_along_x_y_z_per_TPa": [3.62, 3.62, 7.41], "longitudinal_sound_speed_km_per_s": 5.38, "transverse_sound_speed_km_per_s": 2.8, "mean_sound_speed_km_per_s": 3.13, "debye_temperature_K": 365, "minimum_lattice_thermal_conductivity_W_per_m_K": 0.93}, "structure": {"cell": {"a": 5.627, "c": 7.311}, "sites": [["Ba", "1a", 0, 0, 0], ["Zr", "1b", 0, 0, 0.5], ["V", "2d", "1/3", "2/3", 0.2462], ["O", "2d", "1/3", "2/3", 0.0217], ["O", "6i", 0.1648, 0.8352, 0.3196]], "relaxed_in": "r²SCAN", "starting_structure": "a calculated one, made by putting other elements into a structure from the Materials Project or the Crystallography Open Database and relaxing it with the learned potential PET-OMat"}, "ground_state": {"method": "r²SCAN", "program": "dft", "energy_above_hull_meV_per_atom": 0, "magnetic_order": "none"}, "run_times": {"this_property": ["r²SCAN relaxation in a fixed cell for the elastic constants, 4 runs (12 atoms, 100 k-points): from 9 s (4 steps) to 10 s (5 steps) on 16 vCPUs (AMD EPYC), summing to 38 s.", "r²SCAN relaxation in a fixed cell for the elastic constants (12 atoms, 100 k-points, 1 step): 10 s on 4 vCPUs (AMD EPYC).", "Together these used 11 vCPU-minutes."]}}